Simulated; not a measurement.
{"formula": "ZrCrAl", "space_group": "Amm2", "property": "relaxed structure and formation energy", "method": {"name": "r²SCAN", "program": "dft", "known_error": "On magnetic metals in our tests, it missed measured formation enthalpies by 0.08 eV per atom and volumes by 2% on average. Its competing phases and elements may have used any of our builds. Put on one zero, their energies agreed within 0.13 meV per atom in nine of ten, but about one magnetic run in fifty ended in another state."}, "notes": ["A learned potential took the relaxation's first steps, and DFT finished it. No distortion of lower symmetry was looked for, except any that an order of spins or orbitals brings, so the crystal may be unstable against one.", "The hull is built from a list of measured and predicted phases of these elements, in the same method. Most of those were relaxed by a learned potential and then loosely by DFT, which in a few left the potential's cell as it was.", "In our tests the cohesive energies of 22 transition metals missed by 0.4 eV per atom on average, and a compound carries its elements' errors in proportion.", "The states at the Fermi level are averaged over about 0.1 eV.", "A label such as Zr1 counts that element's sites, in the structure's order.", "The formation energy is relative to ω-Zr (lower in r²SCAN than its usual form), antiferromagnetic bcc Cr and fcc Al.", "Our list of phases has no other structure of this formula, so none was compared.", "The relaxed crystal is itself among the listed phases, one from the Materials Project.", "r²SCAN puts the magnetic metals Cr, Fe and Co too low in energy beside many of their compounds, so one that has been made can seem unstable, most of all where that element is among its competing phases. In our tests, the formation energies of CoSb, Co₂P, Zr₂Co, HfCo₂, FeGe, FeSi and Cr₃Si lay about 0.1 to 0.2 eV per atom above measured ones, but those of Pt's alloys with Cr or Fe (CrPt₃, FePt, FePt₃ and Fe₃Pt) lay about as far below.", "r²SCAN can give a metal moments that are too large, or that the real one lacks, and can choose the wrong order.", "r²SCAN's large moments on Cr made several metals' volumes over 5% too large in our tests."], "structure": {"cell": {"a": 8.592, "b": 5.43, "c": 9.027}, "sites": [["Zr", "4c", 0.1797, 0, 0], ["Zr", "4c", 0.3099, 0, 0.3314], ["Cr", "2a", 0, 0, 0.498], ["Cr", "2b", 0.5, 0, 0.8333], ["Cr", "4d", 0, 0.2423, 0.2591], ["Al", "4c", 0.2459, 0, 0.6688], ["Al", "4e", 0.5, 0.2449, 0.0775]], "relaxed_in": "r²SCAN", "before_relaxation": {"source": "a calculated one from the Alexandria database", "space_group": "Amm2", "cell": {"a": 8.604, "b": 5.183, "c": 8.926}, "sites": [["Zr", "4c", 0.1784, 0, 0], ["Zr", "4c", 0.3086, 0, 0.3345], ["Cr", "2a", 0, 0, 0.4951], ["Cr", "2b", 0.5, 0, 0.8346], ["Cr", "4d", 0, 0.2281, 0.2601], ["Al", "4c", 0.2392, 0, 0.6737], ["Al", "4e", 0.5, 0.2456, 0.0808]]}}, "values": {"formation_energy_eV_per_atom": -0.277, "energy_above_hull_meV_per_atom": 84, "cohesive_energy_eV_per_atom": 4.53, "band_gap_eV": 0.0, "states_at_fermi_level_per_eV_per_atom": 0.59, "unenhanced_sommerfeld_coefficient_mJ_per_K2_per_mol_of_atoms": 1.4, "density_g_per_cm3": 5.37, "volume_Å3_per_atom": 17.55, "magnetic_order": "ferrimagnetic", "kind_of_order_is_decided_in_this_method": true, "net_moment_μB_per_formula_unit": 1.01, "dimensions_of_bonding": 3, "is_polar": true, "nearest_neighbours_Å": {"Cr–Cr": 2.53, "Cr–Al": 2.57, "Zr–Cr": 3.01}, "neighbours": {"Zr1": "7 Cr at 3.01 to 3.14 Å, 5 Al (1 at 3.04, 2 at 3.14 and 2 at 3.17 Å) and 4 Zr (1 at 3.09, 1 at 3.19 and 2 at 3.31 Å)", "Zr2": "5 Cr (2 at 3.04, 1 at 3.06 and 2 at 3.17 Å), 7 Al at 3.09 to 3.13 Å and 4 Zr (1 at 3.19, 1 at 3.27 and 2 at 3.31 Å)", "Cr1": "4 Cr (2 at 2.53 and 2 at 2.74 Å), 2 Al at 2.62 Å and 6 Zr (2 at 3.06 and 4 at 3.12 Å) [icosahedron]", "Cr2": "6 Al (2 at 2.57, 2 at 2.64 and 2 at 2.69 Å) and 6 Zr (2 at 3.14 and 4 at 3.17 Å) [icosahedron]", "Cr3": "4 Cr at 2.53 to 2.80 Å, 2 Al at 2.66 Å and 6 Zr (2 at 3.01, 2 at 3.04 and 2 at 3.10 Å) [icosahedron]", "Al1": "4 Cr (1 at 2.62, 1 at 2.64 and 2 at 2.66 Å), 2 Al at 2.71 Å and 6 Zr at 3.04 to 3.17 Å [icosahedron]", "Al2": "2 Cr at 2.57 and 2.69 Å, 4 Al (1 at 2.66, 2 at 2.71 and 1 at 2.77 Å) and 6 Zr (2 at 3.09, 2 at 3.11 and 2 at 3.14 Å) [icosahedron]"}, "lowest_mixture_of_other_formulas": [{"formula": "Zr6Al7", "space_group": "R-3m", "share_of_atoms": 0.433, "formation_energy_eV_per_atom": -0.558, "structure_is_by_analogy": true}, {"formula": "Cr", "share_of_atoms": 0.333}, {"formula": "Zr4Al3", "space_group": "P6/mmm", "share_of_atoms": 0.233, "formation_energy_eV_per_atom": -0.512, "structure_is_from": "the Materials Project"}], "energy_above_that_mixture_meV_per_atom": 84}, "run_times": {"relaxation_and_ground_state": ["The learned potential PET-OMat, first guess at the structure, which DFT may not use (12 atoms): 9 s on 4 vCPUs (AMD EPYC).", "r²SCAN single point (12 atoms, 48 k-points, spin-polarised): 87 s on 4 vCPUs (Intel Xeon).", "r²SCAN relaxation, 3 runs (spin-polarised): from 61 s (12 atoms, 180 k-points, 9 steps) to 2.6 min (24 atoms, 90 k-points, 7 steps) on 16 vCPUs (Intel Xeon), summing to 4.7 min.", "r²SCAN single point, 22 runs (spin-polarised): from 15 s (24 atoms, 120 k-points, light settings) to 97 s (24 atoms, 240 k-points) on 16 vCPUs, summing to 12 min.", "r²SCAN single point with band energies (12 atoms, 480 k-points, bands at 193 k-points, spin-polarised): 61 s on 16 vCPUs (Intel Xeon).", "Together these used 4.7 vCPU-hours."]}}